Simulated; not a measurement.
{"formula": "KBiPdCl6", "space_group": "P312", "property": "magnetic ground state among collinear orders", "method": {"name": "r²SCAN+rVV10", "program": "dft", "known_error": "On insulators without a U in our tests, it told rightly whether a magnet has a net moment or is an antiferromagnet in 124 of 135, missed measured ordered moments by 0.4 μB on average, and gave an order to 9 of 22 that really have none. Its competing phases and elements may have used any of our builds. Put on one zero, their energies agreed within 0.13 meV per atom in nine of ten, but about one magnetic run in fifty ended in another state."}, "notes": ["The moments are spins alone, and a site's is that within a sphere whose radius is about 0.4 of its atom's shortest bond.", "The values with spin–orbit coupling rest on a further run, with no atom moved and the spins started along c. All the others leave it out.", "Without a U, the gap in r²SCAN+rVV10 of a compound with moments on an open d shell can be several times too narrow."], "caution": "Some of these results are doubtful; see the notes after them.", "structure": {"cell": {"a": 6.785, "c": 6.612}, "sites": [["K", "1a", 0, 0, 0], ["Bi", "1d", "1/3", "2/3", 0.5], ["Pd", "1f", "2/3", "1/3", 0.5], ["Cl", "6l", 0.377, 0.0215, 0.7257]], "relaxed_in": "r²SCAN+rVV10", "starting_structure": "a calculated one from the Alexandria database"}, "values": {"magnetic_order": "antiferromagnetic", "kind_of_order_is_decided_in_this_method": true, "net_moment_μB_per_formula_unit": 0.0, "site_moments_μB": {"Pd": [1.26, -1.26], "Cl": [0.09, -0.09]}, "with_spin_orbit": {"sizes_of_spin_moments_μB": {"Pd": 1.26}}, "without_it_on_the_same_k_points": {"sizes_of_spin_moments_μB": {"Pd": 1.26}}, "list_of_orders": [{"order": "the ground state's order (spins opposed in none of the Pd–Pd pairs at 6.61 Å and 2/3 at 6.78 Å)", "energy_meV_per_magnetic_atom": -1.4}, {"order": "spins opposed in all of the Pd–Pd pairs at 6.61 Å and none at 6.78 Å", "energy_meV_per_magnetic_atom": -1.3}, {"order": "spins opposed in all of the Pd–Pd pairs at 6.61 Å and 2/3 at 6.78 Å", "energy_meV_per_magnetic_atom": -1.0}, {"order": "parallel spins", "energy_meV_per_magnetic_atom": 0}]}, "ground_state": {"method": "r²SCAN+rVV10", "program": "dft", "energy_above_hull_meV_per_atom": 64}, "notes_on_the_results": {"notes": ["By their coarse meshes of k-points, the list's energies can be several meV off.", "Spins are parallel out to 6.61 Å, and opposed in 2/3 of the Pd–Pd pairs at 6.78 Å and in 2/3 at 9.47 Å. The spins form alternating (100) layers, 5.9 Å apart. With its spins parallel, the net moment is 2.00 μB per formula unit, which counts the spin outside the spheres too.", "This is the lowest state found from five collinear starts. The list's distances and energies, per Pd, are from rougher runs with fewer k-points, on the structure relaxed from parallel spins. With the full k-points, and relaxed only where that promised a gain, this state lies 1.4 meV per Pd below parallel spins. Relaxing this order promised next to no gain, so its structure is the one to which the parallel start relaxed. The list leaves out the state without moments, which lies at +777."]}}